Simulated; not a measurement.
{"formula": "KAuSe", "space_group": "Cmcm", "property": "doping limits", "method": {"name": "r²SCAN+rVV10 supercells of the charged native defects, at one k-point, corrected for their size, and set against HSE06's band edges", "program": "VASP 6.6.1, with our DFT code for the band edges and the permittivity, and pydefect 0.10.1 for the correction", "known_error": "Where two crystals' limits differed by 0.75 eV or more, the one with the lower value had reached the higher measured carrier density in 26 of 26 p-type pairs, mostly against three oxides, and 36 of 47 n-type ones, and in wide gaps the limits can be too hopeful by 0.7 eV or more."}, "notes": ["The limits are from vacancies of K, Au and Se; interstitial K, Au and Se; the antisites Se on K, Se on Au, K on Se, Au on Se and Au on K. Net charges are in brackets, with any spin. With its electrons paired, each is taken at its usual charges, or, if it has none, at growing charges of both signs, up to one that is too great for it, and beyond 4 only as far as its ions' full charges lead. Unpaired electrons are tried where one of those states has a level for them. A listed state needn't be the defect's stable one anywhere in the gap, and at a high charge may include carriers that the host traps beside it. The supercell has 48 atoms, and its images lie 12.3 Å apart. There, at one mean-value k-point, away from Γ, VASP relaxed 55 defect structures with PBEsol, and then, with r²SCAN+rVV10, each defect's best at each charge that it held. A relaxation stops, often at its first step in the second functional, once it is predicted to gain under 4 meV more in the first or 8 meV in the second, and that gain is counted. One that runs out of steps may have up to 50 meV left. The size correction (after Kumagai and Oba) uses a static permittivity of 5.5 to 10.7 by axis.", "A limit is the Fermi level at which the first of these native defects costs nothing, and says nothing of whether a dopant dissolves or is shallow.", "The remaining notes are on the crystal's structure and ground state.", "The gap in r²SCAN+rVV10 is typically 20 to 30% too narrow, by our tests.", "With spin–orbit coupling a gap in r²SCAN+rVV10 is usually too narrow, so it needn't be nearer the real one than the gap without."], "values": {"host_band_gap_eV": 2.74, "p_type_limit_above_valence_band_eV": null, "n_type_limit_below_conduction_band_eV": 1.2, "growth_for_these_limits": "the best for each doping"}, "structure": {"cell": {"a": 6.413, "b": 8.099, "c": 6.593}, "sites": [["K", "4c", 0, 0.3641, 0.25], ["Au", "4a", 0, 0, 0], ["Se", "4c", 0, 0.7785, 0.25]], "relaxed_in": "r²SCAN+rVV10", "starting_structure": "a measured one from the Crystallography Open Database"}, "ground_state": {"method": "r²SCAN+rVV10", "program": "our DFT code", "energy_above_hull_meV_per_atom": 0, "magnetic_order": "none"}, "notes_on_the_results": {"notes": ["Aligned by the mean electrostatic potential, HSE06's valence-band top lies 0.38 eV below r²SCAN+rVV10's, and its conduction-band bottom 0.18 eV above r²SCAN+rVV10's, whose gap is 2.18 eV with the supercell's settings. These values leave out spin–orbit coupling, which narrows the ground state's gap by 0.12 eV. In compounds of Au, HSE06's gap may err either way, and the limits with it, which we haven't checked. The chemical potentials are bounded by the crystal's competing phases, calculated in our DFT code with r²SCAN+rVV10 at 0 K. Any lower form of its own formula is ignored.", "p-type limit: not settled, since the whole cell rearranged around interstitial Au (3+) and one form of interstitial Au (+), which might pin first. The structures that did settle put it at −0.66 eV or more, counted from the valence-band top into the gap. Only with the Fermi level at that value would interstitial Au (+) and Se on Au (+) cost nothing. This is with chemical potentials, counted from the elements at 0 K, of −1.90 eV for K, −0.15 eV for Au and −0.36 eV for Se, in equilibrium with solid K₃AuSe₂ from the Materials Project.", "In that growth, with the Fermi level at the valence-band top, the formation energies, in the order in which the donors would pin it, are 0.66 eV for interstitial Au (+), 0.66 eV for Se on Au (+), 1.71 eV for Se on K (+) and 2.36 eV for K on Se (+). For interstitial K (+) and Au on Se (+) there is only a rough estimate from PBEsol, by which each would pin the Fermi level later. Interstitial Au (+) has 2 Se at 2.41 to 2.56 Å and 2 Au at 2.83 Å, and one K atom has moved 0.9 Å away from it.", "n-type limit: 1.20 eV, counted from the conduction-band bottom into the gap. With the Fermi level there, the Au vacancy (−) costs nothing. This is in the growth that favours n-type doping most, with chemical potentials, counted from the elements at 0 K, of −1.75 eV for K, 0.00 eV for Au and −0.66 eV for Se, in equilibrium with elemental Au and solid K₃AuSe₂ from the Materials Project.", "In that growth, with the Fermi level at the conduction-band bottom, the formation energies, in the order in which the acceptors would pin it, are −1.20 eV for the Au vacancy (−), −0.83 eV for the K vacancy (−), −0.64 eV for Se on Au (−), −0.91 eV for Se on K (3−), −0.05 eV for Se on K (2−, spin 1/2), 1.63 eV for Au on Se (3−), 0.58 eV for Se on K (−), 1.31 eV for Au on Se (2−, spin 1/2) and 1.27 eV for Au on Se (−). Where a defect costs more at a greater charge, by these energies it never takes that charge with the Fermi level in the gap. For the Se vacancy (2−), interstitial Se (2−), K on Se (−), K on Se (3−), a lower form of Au on Se (−) and a lower form of Au on Se (3−) there is only a rough estimate from PBEsol, by which each would pin the Fermi level later. Around the Au vacancy (−), its 2 nearest Se (at first 2.44 Å away) move about 0.15 Å outwards.", "The Se vacancy (2+), the Se vacancy (+), Se on K (3+), Se on K (2+), Se on Au (3+), Se on Au (2+), K on Se (3+), K on Se (2+), Au on Se (3+), Au on Se (2+), Au on K (2+) and Au on K (+) are left out, since each doesn't hold that charge here, and takes electrons from the valence band or from distant atoms. Se on Au (3−) and Se on Au (2−) are left out, since each doesn't hold that charge here, and gives electrons to the conduction band or to distant atoms. Whether a defect holds a charge was tested only in PBEsol or r²SCAN, so a state that is left out might be held with the Fermi level between r²SCAN's band edge and HSE06's."]}, "run_times": {"this_property": ["Our DFT code, r²SCAN single point, 2 runs (6 atoms): 7 s (60 k-points) and 9 s (216 k-points) on 4 vCPUs (AMD EPYC).", "Our DFT code, r²SCAN single point with band energies, 3 runs (6 atoms, 60 k-points): from 7 s (bands at 16 k-points) to 11 s (bands at 76 k-points) on 4 vCPUs (AMD EPYC), summing to 26 s.", "Our DFT code, HSE06 single point with band energies (6 atoms, 64 k-points, bands at 3 k-points): 45 s on 16 vCPUs (AMD EPYC).", "Our DFT code, r²SCAN single point with band energies (6 atoms, 180 k-points, bands at 4 k-points): 11 s on 4 vCPUs (AMD EPYC).", "Our DFT code, r²SCAN DFPT Γ-point phonons, permittivity and Born charges with their ground state (6 atoms, 108 k-points, further k-points of its own for the field's response): 31 s on 16 vCPUs (AMD EPYC).", "pydefect, finite-size charge corrections, 68 runs: 2 to 4 s each on 4 vCPUs, summing to 2.4 min.", "Its runs, timed or not, include those on the perfect crystal, and any on an element, but not those behind its hull of competing phases."]}}